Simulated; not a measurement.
{"formula": "V2MoSe6", "space_group": "C2/m", "property": "magnetic ordering temperature, exchange couplings and magnons", "method": {"name": "r²SCAN linear response, with a classical Monte Carlo", "program": "The DFT code and UppASD 6.0.2"}, "notes": ["The spins are turned slightly, with all the electrons free to relax, and the energy is mapped on E = −Σ J e·e over pairs of unit vectors, so a positive J favours parallel spins.", "The model leaves out anisotropy, which can hold a collinear order against a small gain.", "The Curie–Weiss temperature is much rougher than an ordering temperature, and can have the wrong sign where couplings compete.", "A coupling's neighbours are the number of such pairs that an atom of its first site has, on average.", "The remaining notes are on the crystal's structure and ground state.", "r²SCAN+rVV10 can give a metal moments that are too large, or that the real one lacks, and can choose the wrong order."], "caution": "Some of these results are doubtful; see the notes after them.", "structure": {"cell": {"a": 16.064, "b": 3.321, "c": 7.506, "beta": 112.16}, "sites": [["V", "4i", 0.3472, 0, 0.6965], ["Mo", "2a", 0, 0, 0], ["Se", "4i", 0.1695, 0, 0.0803], ["Se", "4i", 0.1728, 0, 0.5663], ["Se", "4i", 0.4964, 0, 0.2551]], "relaxed_in": "r²SCAN+rVV10", "starting_structure": "a calculated one from the Alexandria database"}, "values": {"neel_temperature_K": null, "mean_field_temperature_K": null, "curie_weiss_temperature_K": -0.096, "model_keeps_the_order": false, "magnon_bandwidth_meV": null, "mean_spins_with_what_they_induce_μB": {"V": 0.54}, "chief_couplings": [{"pair": "V–V", "distance_Å": 3.32, "neighbours": 2, "spins": "parallel", "J_meV": 12.5}, {"pair": "V–V", "distance_Å": 3.78, "neighbours": 2, "spins": "opposed", "J_meV": -0.7}, {"pair": "V–V", "distance_Å": 5.29, "neighbours": 1, "spins": "opposed", "J_meV": -11.6}, {"pair": "V–V", "distance_Å": 6.25, "neighbours": 2, "spins": "opposed", "J_meV": -11.7}, {"pair": "V–V", "distance_Å": 8.49, "neighbours": 2, "spins": "opposed", "J_meV": 2.1}, {"pair": "V–V", "distance_Å": 8.97, "neighbours": 2, "spins": "opposed", "J_meV": 2.1}, {"pair": "V–V", "distance_Å": 9.96, "neighbours": 2, "spins": "parallel", "J_meV": 1.8}, {"pair": "V–V", "distance_Å": 12.1, "neighbours": 2, "spins": "opposed", "J_meV": 0.7}, {"pair": "V–V", "distance_Å": 12.1, "neighbours": 2, "spins": "opposed", "J_meV": -0.3}]}, "ground_state": {"method": "r²SCAN+rVV10", "program": "dft", "energy_above_hull_meV_per_atom": 85, "magnetic_order": "antiferromagnetic"}, "notes_on_the_results": {"notes": ["In this calculation it is a metal.", "All of one atom's couplings add up to: V +61.8 meV. In such a sum each counts as positive where it favours this order. The model fades them out between 12 and 24 Å, and each sum is of the faded ones, though the chief couplings are given whole. In the model, parallel spins lie 31 meV per spin above this order, with the structure held.", "Cooled in UppASD, the model ends in another collinear order, 0.77 meV per spin below this order. That gain is 2.4% of the cooled state's energy. In that state the V–V pairs at 8.84 Å that are parallel in this order have a mean cosine of −1.00, and the V–V pairs at 8.97 Å that are opposed in this order have a mean cosine of +1.00.", "In a classical Monte Carlo (UppASD) the cooled state orders at 104 K, against 245 K in mean field. Since that state isn't the collinear order that was calculated, neither of its temperatures is given as a value. Couplings from small turns may not hold so far from the calculated order, so they suggest only that turning some spins would lower it. In two directions or three the order has next to no stiffness against a slow twist, since its couplings are weak there, or cancel. The Monte Carlo's figure then rests on what little holds the order together, and on the shape of the sample that was simulated, so it isn't given as a value. Whether and where the real crystal orders would also depend on quantum fluctuations and on the anisotropy, which is left out.", "The response is on a k-mesh of 450 points, with a smearing of 0.1 eV.", "A metal's distant couplings converge slowly. In our test on 142 metals of up to 16 atoms, by the force theorem, a k-mesh 1.5 times as fine, with the couplings faded out by 36 Å, changed the mean-field temperature by a median 1%. It changed those stiffnesses and magnon speeds that we would give as values by a median 3%, and one in ten by over 14%, and it reversed the order's stability against small turns in 9 of the metals.", "The remaining notes are on the crystal's structure and ground state.", "The ground state's bands, in r²SCAN+rVV10, touch or overlap only slightly, and that functional can close a real gap."]}, "run_times": {"this_property": ["r²SCAN single point (9 atoms, 80 k-points, spin-polarised, light settings): 30 s on 4 vCPUs (Intel Xeon).", "r²SCAN single point with exchange couplings (9 atoms, 450 k-points, spin-polarised): 12 min on 16 vCPUs (Intel Xeon).", "UppASD, classical Heisenberg Monte Carlo temperature scan with the model's ground state (2 spins and 630 couplings per cell, supercells of some thousands of spins): 6.3 min on 2 vCPUs (AMD EPYC).", "Together these used 3.3 vCPU-hours."]}}